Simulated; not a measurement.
{"formula": "CsPm(SO4)2", "space_group": "P-3", "property": "band gap", "method": {"name": "HSE06, without phonons or spin–orbit coupling", "program": "our DFT code"}, "notes": ["Real 4f levels can lie within the gap, and absorb light below it.", "The remaining notes are on the crystal's structure and ground state.", "Pm is calculated as trivalent, with its 4f electrons held in the core, so their moment and levels are left out. Its PAW file is pslibrary's, regenerated with an added f projector that was set by agreement with VASP."], "structure": {"cell": {"a": 5.404, "c": 8.795}, "sites": [["Cs", "1a", 0, 0, 0], ["Pm", "1b", 0, 0, 0.5], ["S", "2d", "1/3", "2/3", 0.2776], ["O", "2d", "1/3", "2/3", 0.1129], ["O", "6g", 0.1153, 0.3826, 0.3379]], "relaxed_in": "r²SCAN", "starting_structure": "a calculated one from the Alexandria database"}, "values": {"band_gap_eV": 7.29, "gap_type": "direct", "valence_top_at": "Γ", "conduction_bottom_at": "Γ", "least_direct_gap_eV": 7.29}, "ground_state": {"method": "r²SCAN", "program": "our DFT code", "energy_above_hull_meV_per_atom": 0, "band_gap_eV": 6.12, "magnetic_order_without_4f_moments": "none"}, "notes_on_the_results": {"on_the_method": {"known_error": "In our tests on 19 crystals other than halides to which it gave over 6 eV, HSE06 missed the measured gap, mostly an edge of absorption, by 0.65 eV on average, and was usually too narrow."}}, "run_times": {"this_property": ["Our DFT code, HSE06 single point (12 atoms, 24 k-points): 42 s on 16 vCPUs (Intel Xeon)."]}}